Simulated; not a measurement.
{"formula": "SrV2SbO8", "space_group": "C2/m", "property": "Mössbauer parameters", "of": {"nucleus": "121Sb"}, "method": {"name": "r²SCAN", "program": "dft", "known_error": "In our tests its isomer shifts missed 16 measured ones by 0.5 mm/s on average, and its quadrupole couplings missed 83 measured ones of various elements, three of them Sb's, by 10% in the median."}, "notes": ["The isomer shift is against InSb, from the density at the nucleus by a straight line that is fitted to the measured shifts of 16 sites. In our tests that line put InSb itself at +0.47 mm/s, and not at zero. How well it ranks similar crystals hasn't been tested.", "Spin–orbit coupling is left out, which can move the gradients at and beside Sb. In our tests it moved some heavy elements' by next to nothing, and Bi's in Bi₂Se₃ by over half."], "caution": "The crystal's structure or ground state is in some doubt; see the notes after the results.", "values": {"sites": {"Sb": {"isomer_shift_mm_per_s": 2.08, "quadrupole_coupling_mm_per_s": 1.88, "Vzz_1e21_V_per_m2": -4.28, "asymmetry": 0.13, "Vzz_axis": "towards a neighbouring O"}}}, "structure": {"cell": {"a": 8.501, "b": 5.759, "c": 7.354, "beta": 92.59}, "sites": [["Sr", "2a", 0, 0, 0], ["V", "4i", 0.3732, 0, 0.723], ["Sb", "2c", 0, 0, 0.5], ["O", "4i", 0.2358, 0, 0.5433], ["O", "4i", 0.2912, 0, 0.922], ["O", "8j", 0.0164, 0.2412, 0.2953]], "relaxed_in": "r²SCAN+U (U = 1 eV on V)", "starting_structure": "a calculated one from the Alexandria database"}, "ground_state": {"method": "r²SCAN+U", "program": "dft", "energy_above_hull_meV_per_atom": 86, "magnetic_order": "none"}, "notes_on_the_results": {"notes": ["The parameters are for atoms at rest. Velocities are for the γ ray of 37.13 keV. They are calculated without the U, on the structure that r²SCAN+U gave. The coupling is eQVzz, for the ground level's tabulated quadrupole moment Q of −543 mb (Stone, IAEA, INDC(NDS)-0833, 2021).", "By Löwdin's projections, Sb's valence shell holds 1.21 s and 1.68 p electrons, of which the p orbital along the axis of Vzz holds 0.56 electrons, and the two across it 0.56 each on average. These counts move charge from anions to cations, so they compare only between sites with like neighbours, and to about 0.03 electron. In our tests an imbalance of under 0.2 electron followed the gradient poorly. In a few test crystals an s electron was worth about −19 mm/s of shift, and a p electron +1.", "The remaining notes are on the crystal's structure and ground state.", "The ground state's Fermi level lies about 0.3 eV above a gap of about 3.0 eV, with 1 electron between them for every 12 atoms.", "The crystal comes out as a metal with its U, which suits insulators: a U favours moments, and an order of charges or orbitals that would open a gap can be missed."]}, "run_times": {"this_property": ["r²SCAN single point (12 atoms, 48 k-points): 9 s on 4 vCPUs (AMD EPYC).", "r²SCAN single point (12 atoms, 480 k-points): 10 s on 16 vCPUs (AMD EPYC).", "r²SCAN single point with electric field gradients, 2 runs (12 atoms): 9 s (480 k-points) and 20 s (1,183 k-points) on 16 vCPUs (AMD EPYC).", "r²SCAN single point (12 atoms, 480 k-points): 13 s on 16 vCPUs (AMD EPYC).", "Together these used 14 vCPU-minutes."]}}